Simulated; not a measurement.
{"formula": "Fe3C", "space_group": "Pnma", "property": "relaxed structure and ground state", "method": {"name": "HSEsol", "program": "dft", "in_general": "The crystal is relaxed with density functional theory in a plane-wave PAW code, using HSEsol, a hybrid of PBEsol with a quarter of exact exchange at short range, with spin. DFT starts from a learned potential's guess (PET-MAD or PET-OMat) where that lies near the starting structure, and from the starting structure too where the guess goes far. A few collinear magnetic orders are tried wherever a moment survives, and the relaxation keeps the starting symmetry unless such an order lowers it. All this is at 0 K, for perfectly ordered crystals, without zero-point energy, spin–orbit coupling, a Hubbard U or long-range dispersion forces. Here r²SCAN relaxes each crystal first and searches its magnetic orders. HSEsol then relaxes it again on a coarser k-mesh, and its energy is corrected to the usual mesh by the change that r²SCAN shows between the two. In HSE06, where we tested it, that leaves an error of about 2 meV per atom in an insulator, and up to 20 in a metal. Where both functionals give a crystal no moments and a gap of over 0.15 eV, and r²SCAN shows that the coarser mesh displaces its structure, that is corrected in the same way.", "caveats": ["In a magnetic alloy or element, HSEsol has several states of the d orbitals, and one of lower symmetry may lie below this one. In our tests in HSE06 one did in four of eight such metals, by 0.04 to 0.21 eV per atom. Opposed spins can themselves lower the symmetry and reach such a state, so the difference between the two orders may be off by as much.", "HSEsol keeps HSE06's screening length, which HSE06's authors chose partly by its agreement with 13 solids' measured band gaps."]}, "notes": ["In a magnetic alloy or element, HSEsol has several states of the d orbitals, and one of lower symmetry may lie below this one. In our tests in HSE06 one did in four of eight such metals, by 0.04 to 0.21 eV per atom. Opposed spins can themselves lower the symmetry and reach such a state, so the difference between the two orders may be off by as much.", "HSEsol began from r²SCAN's result, and ran on a coarser k-mesh. Its energy is corrected to the usual mesh by the change that r²SCAN shows between the two, which in a metal leaves it uncertain by 5 to 20 meV per atom."], "values": {"volume_Å3_per_atom": 9.79, "density_g_per_cm3": 7.61, "formation_energy_eV_per_atom": 0.199, "band_gap_eV": 0.0, "magnetic_order": "ferromagnetic", "net_spin_moment_μB_per_formula_unit": 8.16, "largest_atomic_spin_moment_μB": 2.81}, "structure": {"cell": {"a": 5.227, "b": 6.385, "c": 4.695}, "sites": [["Fe", "4c", 0.0395, 0.25, 0.1704], ["Fe", "8d", 0.1778, 0.061, 0.6559], ["C", "4c", 0.3656, 0.25, 0.9455]], "relaxed_in": "HSEsol", "starting_structure": "a measured one from the Crystallography Open Database", "before_relaxation": {"space_group": "Pnma", "cell": {"a": 5.092, "b": 6.741, "c": 4.527}, "sites": [["Fe", "4c", 0.0388, 0.25, 0.1578], ["Fe", "8d", 0.1834, 0.0689, 0.6656], ["C", "4c", 0.3764, 0.25, 0.9426]]}}, "measured": ["Measured at an unlisted temperature: a = 5.092 Å, b = 6.741 Å and c = 4.527 Å (Fruchart et al., Journal of Solid State Chemistry, 1984; COD 1008725). The relaxed volume is 0.8% larger. In the measured cell, the relaxed fractional coordinates put every atom within 0.08 Å of its measured place."], "notes_on_the_results": {"notes": ["Relaxed Fe₃C: space group Pnma, 16 atoms in the primitive cell, 9.79 Å³ per atom, 7.61 g/cm³", "Neighbours: Fe1 has 2 C at 2.01 and 2.02 Å (149° apart) and 12 Fe at 2.43 to 2.80 Å. Fe2 has 3 C (1 at 2.07, 1 at 2.08 and 1 at 2.23 Å) and 11 Fe at 2.41 to 2.80 Å. C has 8 Fe at 2.01 to 2.23 Å.", "Formation energy: 0.199 eV per atom, from ferromagnetic bcc Fe (space group Im-3m) and graphite (space group P6_3/mmc).", "Magnetism: ferromagnetic, with a net moment of 8.16 μB per formula unit (μ₀M = 2.428 T). The moments within atomic spheres, whose radii are about 0.4 of each atom's shortest bond and so grow with it, are Fe1 2.77, Fe2 2.81, C −0.18 μB. r²SCAN searched the magnetic orders from 16 collinear starts, and its best with opposed spins was then relaxed in HSEsol too. In HSEsol that lies 104 meV per Fe above parallel spins, give or take 27 on these k-meshes. In r²SCAN itself, the best order with opposed spins lies 130 meV per Fe above parallel spins.", "r²SCAN had relaxed the crystal to 9.62 Å³ per atom.", "Band gap (HSEsol): none, so it is a metal."]}, "run_times": {"this_calculation": ["r²SCAN single point, 10 runs (16 atoms): from 30 s (72 k-points, spin-polarised) to 3.7 min (200 k-points, spin-polarised, light settings) on 4 vCPUs, summing to 18 min.", "r²SCAN single point, 13 runs (spin-polarised): from 20 s (16 atoms, 200 k-points, light settings) to 1.8 min (16 atoms, 560 k-points) on 16 vCPUs, summing to 9.6 min.", "r²SCAN relaxation, 6 runs (16 atoms, spin-polarised): from 85 s (240 k-points, 2 steps) to 4.4 min (240 k-points, 10 steps) on 16 vCPUs (Intel Xeon), summing to 18 min.", "HSEsol single point, 4 runs (16 atoms, 72 k-points, spin-polarised): 3.5 to 10 min each on 16 vCPUs, summing to 23 min.", "HSEsol relaxation, 2 runs (16 atoms, 72 k-points, spin-polarised): 13 min (7 steps) and 15 min (6 steps) on 16 vCPUs (AMD EPYC).", "Together these used 22 vCPU-hours."]}}